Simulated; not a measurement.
{"formula": "SrCaHfTiO6", "space_group": "F-43m", "property": "band gap", "method": {"name": "HSE06, without phonons or spin–orbit coupling, but for the values that name the coupling", "program": "dft"}, "notes": ["The change that spin–orbit coupling makes to the gap is from HSE06 made self-consistent with it."], "values": {"band_gap_eV": 4.14, "gap_type": "direct", "valence_top_at": "Γ", "conduction_bottom_at": "Γ", "least_direct_gap_eV": 4.14, "band_gap_with_spin_orbit_eV": 4.11, "least_direct_gap_with_spin_orbit_eV": 4.11}, "structure": {"cell": {"a": 7.976}, "sites": [["Sr", "4a", 0, 0, 0], ["Ca", "4b", 0.5, 0.5, 0.5], ["Hf", "4c", 0.25, 0.25, 0.25], ["Ti", "4d", 0.75, 0.75, 0.75], ["O", "24g", 0.5066, 0.25, 0.25]], "relaxed_in": "r²SCAN", "starting_structure": "a calculated one from the Alexandria database"}, "ground_state": {"method": "r²SCAN", "program": "dft", "energy_above_hull_meV_per_atom": 79, "band_gap_eV": 3.03, "band_gap_with_spin_orbit_eV": 3.0, "magnetic_order": "none"}, "notes_on_the_results": {"on_the_method": {"known_error": "In our tests on 35 oxides of early transition metals to which it gave over 4 eV, HSE06's gap was always wider than the measured one, mostly an edge of absorption, by 1.0 eV on average."}}, "run_times": {"this_property": ["HSE06 single point, 2 runs (10 atoms): 6 s (3×3×3 k-mesh) and 10 s (4×4×4 k-mesh) on 16 vCPUs (AMD EPYC).", "HSE06+SOC single point (10 atoms, 3×3×3 k-mesh): 29 s on 16 vCPUs (AMD EPYC).", "Together these used 12 vCPU-minutes."]}}